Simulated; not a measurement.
{"formula": "MgIn2S4", "space_group": "Fd-3m", "property": "Bader charges", "method": {"name": "r²SCAN, with Bader's analysis of the density", "program": "our DFT code", "known_error": "In our tests on over 100 crystals, our DFT code's and VASP's mean charges of an element differed by 0.01 e in the median, and by about 0.3 e at most, in perchlorates, where our DFT code's match a calculation with all the electrons."}, "notes": ["A Bader charge is not an oxidation state: in a salt it's usually smaller, and in an alloy it also counts how the atoms share the space.", "Our own script averages the atoms' charges, and gives any maximum of the density on a bond between two like atoms of a non-metal or metalloid to those atoms.", "The remaining notes are on the crystal's structure and ground state.", "The gap in r²SCAN is typically 20 to 30% too narrow, by our tests."], "caution": "The crystal's structure or ground state is in some doubt; see the notes after the results.", "structure": {"origin_choice": 2, "cell": {"a": 10.802}, "sites": [["Mg", "8a", 0.125, 0.125, 0.125], ["In", "16d", 0.5, 0.5, 0.5], ["S", "32e", 0.2571, 0.2571, 0.2571]], "relaxed_in": "r²SCAN", "starting_structure": "a calculated one from the Materials Project"}, "values": {"mean_charges_e": {"Mg": 1.68, "In": 1.48, "S": -1.16}, "mean_basin_volumes_Å3": {"Mg": 6.7, "In": 14.9, "S": 30.3}}, "ground_state": {"method": "r²SCAN", "program": "our DFT code", "energy_above_hull_meV_per_atom": 0, "magnetic_order": "none"}, "notes_on_the_results": {"notes": ["The remaining notes are on the crystal's structure and ground state.", "Only estimates put some other structures of this formula higher, so one may still be lower. They rest partly on a stored DFT result in our DFT code's r²SCAN+rVV10, shifted by a fit to the scale of our DFT code's r²SCAN, and partly on a structure that a learned potential relaxed, and DFT didn't."]}, "run_times": {"this_property": ["Our DFT code, r²SCAN single point with Bader charges (14 atoms, 5×5×5 k-mesh): 8 s on 4 vCPUs (AMD EPYC)."]}}